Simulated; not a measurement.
{"formula": "Na2SrNpTe4", "space_group": "P2/m", "property": "band gap", "method": {"name": "HSE06, without phonons or spin–orbit coupling", "program": "dft", "known_error": "In our tests HSE06 gave no result for about one crystal in 500."}, "notes": ["The remaining notes are on the crystal's structure and ground state.", "A partly filled 5f shell has several states in r²SCAN, and a calculation can end in one that is up to 0.1 eV per atom above the lowest, with another gap and another ranking of the magnetic orders.", "The ground state's moments on neptunium are the spins alone, without the orbital moments that spin–orbit coupling brings. The real moments on neptunium, and their order, may be quite different, or they may vanish.", "With spin–orbit coupling a gap in r²SCAN+rVV10 is usually too narrow, so it needn't be nearer the real one than the gap without.", "r²SCAN+rVV10 can choose the wrong magnetic order, or give one to a crystal that really has none."], "caution": "The crystal's structure or ground state is in some doubt; see the notes after the results.", "values": {"band_gap_eV": null}, "structure": {"cell": {"a": 7.744, "b": 4.528, "c": 8.013, "beta": 109.05}, "sites": [["Na", "1a", 0, 0, 0], ["Na", "1f", 0, 0.5, 0.5], ["Sr", "1e", 0.5, 0.5, 0], ["Np", "1g", 0.5, 0, 0.5], ["Te", "2m", 0.2573, 0, 0.731], ["Te", "2n", 0.2623, 0.5, 0.2692]], "relaxed_in": "r²SCAN+rVV10", "starting_structure": "a calculated one from the Alexandria database"}, "ground_state": {"method": "r²SCAN+rVV10", "program": "dft", "energy_above_hull_meV_per_atom": 49, "band_gap_eV": 0.36, "band_gap_with_spin_orbit_eV": 0.25, "magnetic_order": "antiferromagnetic"}, "notes_on_the_results": {"notes": ["HSE06 gave no result. The electrons did not reach self-consistency.", "The remaining notes are on the crystal's structure and ground state.", "In r²SCAN+rVV10, a gap as narrow as this crystal's is often half the real one, or less."]}, "run_times": {"this_property": ["HSE06 single point with band energies, with its SCF unconverged, 2 runs (16 atoms, 18 k-points, bands at 9 k-points, spin-polarised): 3.0 to 4.7 min each on 16 vCPUs (Intel Xeon).", "HSE06 single point with band energies, with its SCF unconverged, 2 runs (16 atoms, 18 k-points, bands at 9 k-points, spin-polarised): 3.0 to 5.1 min each on 32 vCPUs (Intel Xeon).", "PBEsol+U single point, 4 runs (16 atoms, 6 k-points, spin-polarised): 17 s to 8.7 min each on 4 vCPUs (Intel Xeon), summing to 13 min.", "PBEsol+U search for the lowest filling of the orbitals (16 atoms, 6 k-points, spin-polarised, light settings): 8.2 min on 4 vCPUs (Intel Xeon).", "Together these used 7.8 vCPU-hours."]}}